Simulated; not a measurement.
{"fragment": "BC", "formula": "BC", "face": "Al₃Sc(111)", "about": "Part of a survey of atoms and small clusters of C, B, Si and P, some with N or O, which a precursor or co-reactant might leave in the thermal atomic layer deposition of Al3Sc on itself. The slab was cut from the crystal at rev-vdW-DF2's lattice (a = 4.094 Å), and is 7.3 Å thick, with its lowest 50% of atoms held and Al and Sc outermost. In rev-vdW-DF2 it had the lowest surface energy of 9 endings of 5 low-index faces that aren't polar, each in its smallest cell, at chemical potentials midway between those of the film's equilibria with its two neighbouring solids. In rev-vdW-DF2's tests of this slab with Cl, CO and an adatom, a finer k-mesh than the energies' moved an energy of adsorption by up to 0.03 eV (2.3%), a wider cell (where the site was the same) by 0.04 eV (2.8%), and more held layers by 0.11 eV (7.6%), where the percentages are of those energies' mean size.", "method": "Plane-wave PAW DFT. rev-vdW-DF2 made the structures and vibrations, from starts that learned potentials proposed, and r²SCAN+rVV10, optB88-vdW and RPBE are single points on those structures. optB88-vdW is close kin to rev-vdW-DF2, so their agreement shows little, and RPBE has no dispersion, so it binds large fragments too weakly. A star marks what is adsorbed. Each fragment is alone in its cell on a clean face, where a film that grows is crowded and rough. Energies are electronic, with no zero-point energy unless they say so. The slab is Al48Sc16, with its lowest 32 atoms held, in a cell of 1.16 nm² by 22.5 Å, with a dipole correction. Its k-mesh is 2×2 shifted for structures and 3×3 shifted for energies, which are extrapolated from a Gaussian smearing of 0.2 eV. Each energy had a search for lower electronic states. rev-vdW-DF2's also tested for a magnet, and the other methods have spin only where it found one. Free molecules and solids were relaxed in rev-vdW-DF2 too, in cells and meshes of their own, and each method has one cutoff for them and the slab. Atoms count as bonded within 1.22 times the sum of their covalent radii plus 0.1 Å, and hollows of different stacking aren't told apart. Wavenumbers are with the slab held still, so by the reduced mass the stretch of a bond to one of its atoms is too low, by up to about half where that atom is much the lighter.", "search": "The learned potential PET-MAD relaxed 40 starts, which were made by docking it at random sites. It then tried 16 changes to the lowest. Another learned potential relaxed 48 more starts. DFT relaxed 3 of the proposed structures.", "known_errors": ["Against 9 binding energies of H, O and small molecules on Ru, Rh and Ir, derived from measurements, the mean absolute error was 0.33 eV (29% of the mean size) in rev-vdW-DF2, 0.49 (43%) in r²SCAN+rVV10, 0.33 (29%) in optB88-vdW and 0.29 (25%) in RPBE. In rev-vdW-DF2, all of them were too strong. RPBE's error is mostly that of NH₃ and two alkanes, which it binds too weakly or not at all. In rev-vdW-DF2, 7 differences between them of over 0.2 eV (0.61 on average) were 25% off, and 100% had the right sign. So rev-vdW-DF2 missed our pass mark (0.2 eV and 25%, with differences under 50% off and 85% right in sign). Trends between faces are barely tested. No measured case had a halogen, a precursor or a large ligand, or was on Mo or a compound.", "No measured case had B, Si, P, a bare cluster or a C–C scission, and the error in an energy of formation grows with each atom.", "A random 75 early fragments were searched again, about three times as hard and from another seed. In rev-vdW-DF2 that found a state over 0.1 eV lower (3% of a mean formation energy) in 6 of them, by at most 0.8 eV. The larger ones among them had had about 50 to 65 starts on PET-MAD, where later ones have 112."], "formation_energy_eV": {"reaction": "BH3(g) + CH4(g) → BC* + 3.5 H2(g)", "rev-vdW-DF2": 0.75, "r²SCAN+rVV10": 0.73, "optB88-vdW": 0.72, "RPBE": 1.35, "range": "0.63 eV, 71% of their mean size (0.03 eV without RPBE)", "signs": "agree"}, "in_rev-vdW-DF2": {"bonded": "B to 3 Al and 1 Sc; C to 2 Al and 1 Sc", "bonds_to_the_slab_Å": {"B1–Al(s)": [2.03, 2.31, 2.32], "B1–Sc(s)": [2.79], "C2–Al(s)": [1.96, 1.96], "C2–Sc(s)": [2.19]}, "own_bonds_Å": {"B1–C2": 1.44}, "bader_charge_e": "not given, as its basins were doubtful", "work_function_eV": {"clean": 4.43, "with_it": 4.41}, "d_band_centre_of_the_bonded_atoms_when_clean_eV": 1.94, "largest_move_of_a_slab_atom_Å": 0.5, "wavenumbers_cm-1": "257 271 340 486 693 1265", "poses_and_their_eV_above_it_on_the_structures_mesh": [["B to 3 Al and 1 Sc; C to 2 Al and 1 Sc", 0.0], ["B to 3 Al; C to 2 Al and 1 Sc", 0.36]], "structure_Å": "B1 0.00 0.00 0.47; C2 -0.01 1.44 0.56; Sc(s) -0.02 0.26 -2.31; Al(s) -0.02 -1.94 -0.12; Al(s) -1.85 1.28 -0.09; Al(s) 1.83 1.29 -0.09; Sc(s) -0.02 3.52 -0.14"}, "run_times": ["a search for a fragment's poses with the learned potential PET-MAD (66 atoms): 122 s on 16 vCPUs (Intel Xeon).", "relaxations with a learned potential, and not DFT (66 atoms): 6 s on one shared H100.", "rev-vdW-DF2 relaxation of a slab, 4 runs (64 to 66 atoms): 17 to 50 s each on 16 vCPUs (AMD EPYC, Intel Xeon).", "rev-vdW-DF2 single point on a slab, with a search for lower electronic states, 3 runs (64 to 66 atoms): 12 to 129 s each on 16 vCPUs (AMD EPYC).", "r²SCAN+rVV10 single point on a slab, with a search for lower electronic states, 2 runs (64 to 66 atoms): 69 to 98 s each on 16 vCPUs (AMD EPYC).", "optB88-vdW single point on a slab, with a search for lower electronic states, 2 runs (64 to 66 atoms): 29 to 35 s each on 16 vCPUs (AMD EPYC).", "RPBE single point on a slab, with a search for lower electronic states, 2 runs (64 to 66 atoms): 19 to 25 s each on 16 vCPUs (AMD EPYC).", "rev-vdW-DF2 force constants of an adsorbate by finite differences in the DFT code (66 atoms): 154 s on 16 vCPUs (Intel Xeon)."]}